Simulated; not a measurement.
{"formula": "PtAu6Zn10", "space_group": "P-31m", "property": "electric field gradients and quadrupole couplings", "method": {"name": "r²SCAN", "program": "dft", "known_error": "These runs use's own PAW data, which differ from the ground state's."}, "notes": ["The gradients are for atoms at rest. Vzz is the tensor's principal value of largest size. A coupling is the size of eQVzz/h, for the isotope's tabulated quadrupole moment Q (Stone, IAEA, INDC(NDS)-0833, 2021). A site's number counts its element's sites in the structure's order.", "Spin–orbit coupling is left out, which can move the gradients at and beside Pt and Au. In our tests it moved some heavy elements' by next to nothing, and Bi's in Bi₂Se₃ by over half.", "We haven't compared a gradient at Pt with measurement, so the known error doesn't cover it."], "caution": "Some of these results are doubtful; see the notes after them.", "structure": {"cell": {"a": 7.633, "c": 5.306}, "sites": [["Pt", "1a", 0, 0, 0], ["Au", "6k", 0.3834, 0, 0.2297], ["Zn", "2c", "1/3", "2/3", 0], ["Zn", "2d", "1/3", "2/3", 0.5], ["Zn", "6k", 0.2669, 0, 0.7058]], "relaxed_in": "r²SCAN", "starting_structure": "a calculated one from the Alexandria database"}, "values": {"sites": {"Pt": {"Vzz_1e21_V_per_m2": -2.54, "asymmetry": 0.0}, "Au": {"Vzz_1e21_V_per_m2": -11.7, "asymmetry": 0.38, "Vzz_axis": "at 45° to its shortest bond (to Zn)", "isotope": "197Au", "quadrupole_coupling_size_MHz": 155, "highest_NQR_line_MHz": 79.2}, "Zn1": {"Vzz_1e21_V_per_m2": -0.52, "asymmetry": 0.0, "isotope": "67Zn", "quadrupole_coupling_size_MHz": 1.55, "highest_NQR_line_MHz": 0.464}, "Zn2": {"Vzz_1e21_V_per_m2": -2.01, "asymmetry": 0.0, "isotope": "67Zn", "quadrupole_coupling_size_MHz": 5.93, "highest_NQR_line_MHz": 1.78}, "Zn3": {"Vzz_1e21_V_per_m2": 4.04, "asymmetry": 0.78, "isotope": "67Zn", "quadrupole_coupling_size_MHz": 11.9, "highest_NQR_line_MHz": 3.27}}}, "ground_state": {"method": "r²SCAN", "program": "dft", "energy_above_hull_meV_per_atom": 39, "magnetic_order": "none"}, "notes_on_the_results": {"notes": ["By Löwdin's projections in the DFT code, Au's d orbitals hold 9.78 electrons, and dxy + dx²−y² − (dxz + dyz)/2 − dz² is +0.01, with z along the axis of Vzz. These counts move charge from anions to cations, so they compare only between sites with like neighbours, and to about 0.03 electron. A positive imbalance makes Vzz more positive, but uneven p orbitals, which aren't counted, often outweigh it.", "The gradient at Pt is what is left of large parts that cancel.", "The gradient at Au is less sure than the known error says. Those of linear gold(I) were 11 to 38% too small, and those of square-planar gold(III) up to 1.9 mm/s off, most of all where the measured one is near zero.", "At Pt, Zn1, Zn2 and Zn3, a coarser mesh of k-points may change the gradient by up to a quarter, or by 0.04 × 10²¹ V/m² where it is small."]}, "run_times": {"this_property": ["r²SCAN single point with electric field gradients (17 atoms, 768 k-points): 68 s on 4 vCPUs (Intel Xeon).", "r²SCAN single point with electric field gradients on a coarser k-mesh as a check (17 atoms, 490 k-points): 77 s on 4 vCPUs (Intel Xeon).", "r²SCAN single point (17 atoms, 490 k-points): 55 s on 16 vCPUs (Intel Xeon).", "Together these used 24 vCPU-minutes."]}}